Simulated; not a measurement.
{"formula": "Ag2TeSeS2", "space_group": "Cc", "property": "relaxed structure and formation energy", "method": {"name": "r²SCAN", "program": "dft", "known_error": "On compounds other than oxides and halides in our tests, it missed measured formation enthalpies by 0.06 eV per atom and volumes by 1.6% on average. Its competing phases and elements may have used any of our builds. Put on one zero, their energies agreed within 0.13 meV per atom in nine of ten, but about one magnetic run in fifty ended in another state."}, "notes": ["A learned potential took the relaxation's first steps, and DFT finished it. No distortion of lower symmetry was looked for, except any that an order of spins or orbitals brings, so the crystal may be unstable against one.", "The values with spin–orbit coupling rest on a further run, with no atom moved. All the others leave it out.", "The hull is built from a list of measured and predicted phases of these elements, in the same method. Most of those were relaxed by a learned potential and then loosely by DFT, which in a few left the potential's cell as it was.", "In our tests the cohesive energies of 22 transition metals missed by 0.4 eV per atom on average, and a compound carries its elements' errors in proportion.", "A label such as Ag1 counts that element's sites, in the structure's order.", "r²SCAN puts Cu's and Ag's filled d levels too high, so such a compound's gap is typically 0.6 to 1.1 eV too narrow, and can close."], "values": {"formation_energy_eV_per_atom": -0.088, "energy_above_hull_meV_per_atom": 1, "cohesive_energy_eV_per_atom": 2.83, "band_gap_eV": 1.26, "gap_is_direct": true, "least_direct_gap_eV": 1.26, "density_g_per_cm3": 5.5, "volume_Å3_per_atom": 24.49, "magnetic_order": "none", "formation_energy_with_spin_orbit_eV_per_atom": -0.082, "band_gap_with_spin_orbit_eV": 1.22, "least_direct_gap_with_spin_orbit_eV": 1.22, "dimensions_of_bonding": 3, "is_polar": true, "nearest_neighbours_Å": {"Te–S": 2.36, "Ag–S": 2.5, "Te–Se": 2.55}, "neighbours": {"Ag1": "3 S (1 at 2.54, 1 at 2.55 and 1 at 2.61 Å) and 2 Se at 2.92 and 3.26 Å", "Ag2": "2 S at 2.50 and 2.70 Å and 2 Se at 2.69 and 2.71 Å [AgS₂Se₂, with angles of 93 to 135°]", "Te": "2 S at 2.36 and 2.41 Å and 1 Se at 2.55 Å [TeS₂Se trigonal pyramid]", "Se": "1 Te at 2.55 Å and 4 Ag at 2.69 to 3.26 Å", "S1": "1 Te at 2.41 Å and 3 Ag (1 at 2.54, 1 at 2.55 and 1 at 2.70 Å)", "S2": "1 Te at 2.36 Å and 2 Ag at 2.50 and 2.61 Å"}, "shortest_distances_of_other_pairs_Å": {"Ag–Ag": 3.86}, "lowest_mixture_of_other_formulas": [{"formula": "Ag2TeS3", "space_group": "Cc", "share_of_atoms": 0.5, "formation_energy_eV_per_atom": -0.09, "structure_is_from": "the Materials Project"}, {"formula": "Ag2TeSe2S", "space_group": "Cc", "share_of_atoms": 0.5, "formation_energy_eV_per_atom": -0.089, "structure_is_from": "OQMD"}], "energy_above_that_mixture_meV_per_atom": 1}, "structure": {"cell": {"a": 6.891, "b": 11.704, "c": 7.999, "beta": 114.38}, "sites": [["Ag", "4a", 0, 0.0233, 0], ["Ag", "4a", 0.0438, 0.3038, 0.5671], ["Te", "4a", 0.0245, 0.355, 0.0445], ["Se", "4a", 0.4741, 0.3, 0.7472], ["S", "4a", 0.4052, 0.3791, 0.1931], ["S", "4a", 0.4151, 0.0168, 0.159]], "relaxed_in": "r²SCAN", "before_relaxation": {"source": "a calculated one from the Open Quantum Materials Database", "space_group": "Cc", "cell": {"a": 6.993, "b": 11.783, "c": 8.05, "beta": 115.4}, "sites": [["Ag", "4a", 0, 0.0241, 0], ["Ag", "4a", 0.0372, 0.299, 0.5637], ["Te", "4a", 0.0143, 0.3576, 0.0345], ["Se", "4a", 0.4673, 0.2997, 0.7384], ["S", "4a", 0.3981, 0.3797, 0.1871], ["S", "4a", 0.4132, 0.0201, 0.1545]]}}, "notes_on_the_results": {"notes": ["Through its 2 Se and 3 S, Ag1 shares edges with 3 Ag, and corners with 5 Ag (Ag–Se/S–Ag 89 to 158°) and 5 Te. Through its 2 Se and 2 S, Ag2 shares an edge with 1 Ag, and corners with 7 Ag (Ag–Se/S–Ag 89 to 158°) and 4 Te. Through its 1 Se and 2 S, Te shares corners with 9 Ag.", "The formation energy is relative to fcc Ag, trigonal Te, trigonal Se and orthorhombic S₈.", "Another structure of this formula, one from OQMD in space group Cc too, lies 1 meV per atom below the crystal, which counts as a tie, and its volume is about 2% larger.", "No moments survive from a start with parallel spins.", "The band gap is direct, at Γ."]}, "run_times": {"relaxation_and_ground_state": ["The learned potential PET-MAD, first guess at the structure, which DFT may not use (12 atoms): 13 s on 4 vCPUs (Intel Xeon).", "r²SCAN single point, 3 runs (12 atoms): from 11 s (3×3×3 k-mesh) to 30 s (135 k-points) on 4 vCPUs (AMD EPYC), summing to 59 s.", "r²SCAN relaxation (12 atoms, 32 k-points, 9 steps): 36 s on 4 vCPUs (AMD EPYC).", "r²SCAN single point with band energies (12 atoms, 32 k-points, bands at 76 k-points): 14 s on 16 vCPUs (AMD EPYC).", "r²SCAN single point with band energies (12 atoms, 32 k-points, bands at 5 k-points): 13 s on 4 vCPUs (AMD EPYC).", "r²SCAN+SOC single point with band energies (12 atoms, 3×3×3 k-mesh, bands at 10 k-points): 16 s on 16 vCPUs (AMD EPYC).", "Together these used 16 vCPU-minutes."]}}